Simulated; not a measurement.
{"formula": "IrIn2Sn", "space_group": "Cmcm", "property": "plasma frequency and Fermi velocity", "method": {"name": "r²SCAN", "program": "The DFT code and BoltzTraP2 26.3.1", "known_error": "In our tests on 28 metals, its plasma frequencies missed the measured ones by 13% in the median and were mostly too high, most of all in the magnets Fe and FeSn, at 1.7 and 2.6 times the measured."}, "notes": ["BoltzTraP2 interpolated the bands from 551 irreducible k-points. The sums over the Fermi surface are at 300 K, without spin–orbit coupling. The plasma frequency is Drude's, unscreened. All electrons are taken to have one mean free path λ, which isn't calculated. Correlations that make electrons heavier are left out.", "The remaining notes are on the crystal's structure and ground state.", "r²SCAN puts grey tin, the reference for Sn, about 0.1 eV per atom too far below white tin, the metal (against the real difference in Mehl et al., arXiv:2010.07168). So a metal's formation energy can be about 0.1 eV too high for each Sn atom, as our fit to measured intermetallics also finds, with a wide scatter. That changes its energy above the hull only where elemental Sn is a competing phase."], "structure": {"cell": {"a": 3.974, "b": 9.443, "c": 9.027}, "sites": [["Ir", "4c", 0, 0.2231, 0.25], ["In", "8f", 0, 0.3586, 0.5489], ["Sn", "4c", 0, 0.9295, 0.25]], "relaxed_in": "r²SCAN", "starting_structure": "a calculated one from the Alexandria database"}, "values": {"plasma_frequency_eV": 4.06, "rms_fermi_velocity_1e5_m_per_s": 6.36, "resistivity_times_mean_free_path_1e-16_ohm_m2": 20.1, "lowest_plasma_frequency_eV": 3.6, "highest_plasma_frequency_eV": 4.56, "resistivity_times_mean_free_path_along_best_axis_1e-16_ohm_m2": 17.0, "resistivity_times_mean_free_path_along_worst_axis_1e-16_ohm_m2": 23.9}, "ground_state": {"method": "r²SCAN", "program": "dft", "energy_above_hull_meV_per_atom": 124, "magnetic_order": "none"}, "notes_on_the_results": {"notes": ["The plasma frequency is 4.56 eV along a, 3.97 along b and 3.60 along c, with a root mean square of 4.06. On their own k-mesh, these sums have 0.33 states per eV and atom at the Fermi level.", "The resistivity times λ is 17.0 × 10⁻¹⁶ Ω m² along a, 20.4 along b and 23.9 along c, with a harmonic mean of 20.1."]}, "run_times": {"this_property": ["r²SCAN single point with band energies (8 atoms, 320 k-points, bands at 88 k-points): 10 s on 4 vCPUs (AMD EPYC).", "r²SCAN single point with band energies, 4 runs (8 atoms, 320 k-points): from 11 s (bands at 220 k-points) to 17 s (bands at 320 k-points) on 16 vCPUs, summing to 55 s.", "BoltzTraP2, band interpolation and Boltzmann transport, 3 runs (8 atoms, 4 bands): from 5 s (220 irreducible k-points) to 6 s (88 irreducible k-points) on 4 vCPUs (Intel Xeon), summing to 16 s.", "Together these used 16 vCPU-minutes."]}}